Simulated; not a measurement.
{"formula": "NaHoNiWO6", "space_group": "P2_1", "property": "magnetic ordering temperature, exchange couplings and magnons", "method": {"name": "r²SCAN+U (U = 2.4 eV on Ni and 3 eV on W) fit to collinear orders' energies, with a classical Monte Carlo", "program": "Our DFT code and UppASD 6.0.2", "known_error": "On oxides and fluorides with a U it was mostly too low, and came within a quarter of the measured ordering temperature for 7 of 9 in our first test but only 1 of 11 in a second, where it gave 0.1 to 2 times the measured one, and it was far too high for a ferromagnetic iodide."}, "notes": ["The couplings are from the energies of collinear orders, with the relaxed crystal held. 21 runs were made, in cells of up to 40 atoms. The k-meshes have 18 to 36 points.", "The magnons are from linear spin-wave theory without anisotropy.", "The Curie–Weiss temperature is much rougher than an ordering temperature, and can have the wrong sign where couplings compete.", "A coupling's neighbours are the number of such pairs that an atom of its first site has, on average.", "With the same couplings, quantum spins S would have mean-field and Curie–Weiss temperatures (S + 1)/S times as large as these classical ones.", "With a U the couplings and magnons may still be too strong. Classical spins order too low, which can hide that in the temperature.", "The values leave out spin–orbit coupling.", "The remaining notes are on the crystal's structure and ground state.", "Ho is calculated as trivalent, with its 4f electrons held in the core, so their moment and levels are left out. Its PAW file is pslibrary's, regenerated with an added f projector that was set by agreement with VASP.", "In our tests on oxides of divalent Mn or Ni, the gap in r²SCAN with a U was mostly too narrow, by up to 1.8 eV.", "With spin–orbit coupling a gap in r²SCAN+U is usually too narrow, so it needn't be nearer the real one than the gap without.", "The ground state's values with spin–orbit coupling are our DFT code's without it, plus the changes that VASP finds in r²SCAN+U, since our DFT code can't add it with our PAW files that hold 4f electrons in the core.", "r²SCAN+U can choose the wrong magnetic order, or give one to a crystal that really has none."], "caution": "The crystal's structure or ground state is in some doubt; see the notes after the results.", "structure": {"cell": {"a": 5.298, "b": 5.492, "c": 7.731, "beta": 90.11}, "sites": [["Na", "2a", 0.2458, 0, 0.0016], ["Ho", "2a", 0.2659, 0.1056, 0.5007], ["Ni", "2a", 0.2498, 0.5445, 0.7497], ["W", "2a", 0.239, 0.5394, 0.2348], ["O", "2a", 0.0565, 0.2185, 0.779], ["O", "2a", 0.0762, 0.238, 0.2167], ["O", "2a", 0.1423, 0.5039, 0.4955], ["O", "2a", 0.3293, 0.5696, 0.0095], ["O", "2a", 0.4385, 0.8193, 0.3155], ["O", "2a", 0.4649, 0.845, 0.6854]], "relaxed_in": "r²SCAN+U (U = 2.4 eV on Ni and 3 eV on W)", "starting_structure": "a calculated one from the Open Quantum Materials Database"}, "values": {"neel_temperature_without_4f_moments_K": 11, "mean_field_temperature_without_4f_moments_K": 16, "curie_weiss_temperature_without_4f_moments_K": -20, "model_keeps_the_order": true, "magnon_bandwidth_meV": 5.1, "fastest_magnon_speed_km_per_s": 3.5, "slowest_magnon_speed_km_per_s": 2.2, "mean_spins_with_what_they_induce_μB": {"Ni": 2.0}, "chief_couplings": [{"pair": "Ni–Ni", "distance_Å": 5.3, "neighbours": 2, "spins": "opposed", "J_meV": -0.2}, {"pair": "Ni–Ni", "distance_Å": 5.43, "neighbours": 2, "spins": "opposed", "J_meV": -0.44}, {"pair": "Ni–Ni", "distance_Å": 5.43, "neighbours": 4, "spins": "half opposed", "J_meV": 0.1}, {"pair": "Ni–Ni", "distance_Å": 5.43, "neighbours": 2, "spins": "parallel", "J_meV": -0.06}, {"pair": "Ni–Ni", "distance_Å": 5.49, "neighbours": 2, "spins": "parallel", "J_meV": -0.28}, {"pair": "Ni–Ni", "distance_Å": 7.63, "neighbours": 2, "spins": "opposed", "J_meV": -0.92}, {"pair": "Ni–Ni", "distance_Å": 7.73, "neighbours": 2, "spins": "opposed", "J_meV": -0.93}]}, "ground_state": {"method": "r²SCAN+U", "program": "our DFT code", "energy_above_hull_meV_per_atom": 8, "magnetic_order_without_4f_moments": "antiferromagnetic"}, "notes_on_the_results": {"notes": ["They are fitted to E = −Σ J e·e over pairs of unit vectors, so a positive J favours parallel spins. There are 9 couplings, out to 9.4 Å, which take in those of longer bonds. Of the couplings, 1 is too small to tell from none, and taken as none. The fit has no separate term for 5 bonds within that reach. The fit misses the energies by 0.00 meV per spin, where those energies span 4.8 meV per spin. The 4f spins of Ho are left out, since those electrons are held in the core. So these results are for the other spins alone. In the real crystal the 4f spins couple to those, which can change the order, its temperature and its magnons, most where the other spins' own couplings are weak.", "All of one atom's couplings add up to: Ni +4.26 meV. In such a sum each counts as positive where it favours this order. In the model, parallel spins lie 4.8 meV per spin above this order, with the structure held.", "In the model this order is stable against every small turn, so no spiral, canting or other order lies lower.", "The remaining notes are on the crystal's structure and ground state.", "The ground state's band edges weren't searched for again with spin–orbit coupling, so its gap with that may be too wide."]}, "run_times": {"this_property": ["Our DFT code, r²SCAN+U single point, 20 runs (spin-polarised): from 13 s (20 atoms, 36 k-points) to 47 s (40 atoms, 24 k-points) on 16 vCPUs (AMD EPYC), summing to 9.9 min.", "Our DFT code, r²SCAN+U single point (20 atoms, 36 k-points, spin-polarised): 28 s on 4 vCPUs (AMD EPYC).", "UppASD, classical Heisenberg Monte Carlo temperature scan with the model's ground state and spin waves (4 spins and 32 couplings per cell, supercells of some thousands of spins): 19 s on 16 vCPUs (AMD EPYC).", "Together these used 2.8 vCPU-hours."]}}